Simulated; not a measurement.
{"material": "amorphous HfO₂", "defect": "La in place of Hf", "method": "These results are calculated by density functional theory, in the hybrid HSE06 unless a key names another functional. The film is modelled by 6 periodic cells, with no surface, which were chosen from 12 for a low energy and a wide gap. First the learned potential PET-MAD-S 1.6 quenched them from the melt at about 70 K/ps, with springs to keep hot anions from pairing. r²SCAN then aged each by keeping whichever of over 100 local disturbances lowered it, and r²SCAN+rVV10 relaxed it to zero stress. Plain r²SCAN then relaxed its atoms once more. Each site is a random Hf atom of a cell. The film only relaxes about the defect, and isn't melted or annealed with it, so an impurity that was there during growth may be bonded otherwise. Our plane-wave PAW DFT code relaxed each charge at fixed volume and spin, first in r²SCAN (500 eV) from distorted starts and from the neighbouring charges' structures, and then in HSE06 (450 eV) from the best of those, at Γ. Spin–orbit coupling and zero-point motion are left out. Charged cells have Kumagai and Oba's correction, and vertical levels that of Gake et al., both in our own code, with the film's dielectric constants from perturbation theory in r²SCAN, at Γ in one to three of its cells.", "known_error": "In our tests, mostly on vacancies, H and main-group guests in oxides and nitrides, a site's thermodynamic level in HSE06 moved by 0.05 eV in VASP at the same structures (root mean square), by 0.2 in a cell four times as large, and by 0.2 with 60% more starts, which moved a mean of six sites by 0.1. Most hardly moved, and a few by 1 eV or more. Those starts moved HSE06's vertical levels by 0.4 eV, and formation energies in both HSE06 and r²SCAN by 0.2, apart from two sites in Si₃N₄. Where we compared them, HSE06's gaps of such cells lay from about 1.5 eV under measured ones (SiO₂ and AlN) to about 1 over (Nb₂O₅), so whether a level near an edge is in a real film's gap isn't settled.", "check_against_measurements": "In HSE06, eleven vertical levels in amorphous oxides were 0.9 eV from measured absorption, photoemission and detrapping energies (root mean square), which misses our bar of 0.6, though an absorption also has the attraction that these leave out. The error in a change was 1.2 eV, against 2.1 for predicting none. HSE06's thermodynamic levels in two silicate glasses failed against redox potentials in melts: under 80% of pairs were in order, and changes were worse than predicting none. A melt compensates each charge and these cells don't, and the errors follow the defect's charge, by about 1 eV for each unit.", "definitions": "A level is the Fermi level at which two relaxed charges are equal in energy, whatever barrier lies between them. A vertical level keeps the atoms of its first charge, and has no attraction between electron and hole. Each method's edges are its own highest filled and lowest empty levels of the same cell with nothing added. They can be tail states, and they and the film's own traps can lie on the miscoordinated atoms that a fast quench leaves. U is the level at which a charge gains an electron less that at which it loses one. It is given only at sites where every carrier is on or beside the defect, and the spin on the La changes in both steps with no bond between anions made or broken, so its mean needn't be the difference of the mean levels. A carrier counts as spread if under about half of it lies in a sphere of 15 atoms' volume. So small a cell can't hold a shallow, hydrogen-like state. A state with no unpaired electron is spin-restricted. Each method has its own state of each charge, which is the lowest that it found, except that one with a spread carrier has to be 0.7 eV lower to count, and one with a carrier trapped elsewhere 0.5 eV. Charges that weren't tried can be lower, as the film itself can trap further carriers. A bond is any contact within 0.45 Å of the covalent radii's sum that no third atom bridges at over 80°. Formation energies have the Fermi level at the method's own valence edge, and exchange atoms with double hcp La and hcp Hf. They leave out what the glass itself gained, where undoing the defect shows a gain. If the La held all the change, its formal valence would be the charge plus 4. An atom's spin or share is that in its Voronoi cell.", "charges_tried": ["0", "−1"], "site": "4 of 6", "place_angstrom": [1.25, 0.03, 1.23], "bonds_of_the_Hf_that_was_there_in_r2scan": "O at 1.99, O at 1.99, O at 2.01, O at 2.03, O at 2.30, O at 2.32 Å", "the_host_cells_atoms_by_number_of_bonds_in_r2scan": {"Hf": {"5": 1, "6": 12, "7": 23}, "O": {"2": 1, "3": 48, "4": 23}}, "structure_before_relaxing_made_from_the_r2scan_host": {"lattice_angstrom": [[10.731, 0.354, -0.204], [0.352, 11.184, -0.263], [-0.196, -0.263, 11.079]], "positions_angstrom": {"Hf1": [8.15, 4.39, 10.36], "Hf2": [6.52, 8.17, 0.96], "Hf3": [5.05, 9.75, 4.28], "Hf4": [5.68, 4.62, 1.51], "Hf5": [9.13, 2.59, 6.93], "Hf6": [9.93, 0.0, 9.22], "Hf7": [9.82, 0.9, 3.98], "Hf8": [9.76, 9.43, 1.29], "Hf9": [4.0, 7.22, 2.78], "Hf10": [4.37, 0.43, 7.4], "Hf11": [1.1, 4.89, 3.71], "Hf12": [6.21, 9.71, 9.57], "Hf13": [2.88, 9.16, 7.96], "Hf14": [6.88, 1.65, 9.15], "Hf15": [8.8, 4.62, 2.67], "Hf16": [0.75, 5.02, 8.54], "Hf17": [2.84, 2.95, 1.49], "Hf18": [4.22, 3.53, 9.6], "Hf19": [8.93, 1.56, 1.19], "Hf20": [5.09, 0.73, 1.25], "Hf21": [7.72, 10.66, 6.11], "Hf22": [0.79, 6.07, 0.69], "Hf23": [3.02, 6.62, 5.92], "Hf24": [1.5, 8.84, 3.81], "Hf25": [3.48, 6.77, 10.52], "Hf26": [1.32, 0.41, 6.57], "Hf27": [8.81, 7.66, 9.38], "Hf28": [3.44, 3.35, 5.3], "Hf29": [8.58, 8.11, 4.08], "Hf30": [6.67, 1.88, 3.67], "Hf31": [6.2, 4.93, 4.94], "Hf32": [9.03, 5.56, 6.01], "Hf33": [10.7, 8.42, 6.75], "Hf34": [1.67, 1.64, 9.66], "Hf35": [5.88, 6.75, 8.15], "O36": [5.63, 9.95, 0.49], "O37": [5.1, 6.67, 1.01], "O38": [7.47, 6.11, 9.5], "O39": [10.81, 1.42, 2.28], "O40": [2.19, 3.48, 8.79], "O41": [7.95, 0.95, 5.09], "O42": [9.07, 11.05, 2.36], "O43": [10.54, 1.93, 5.62], "O44": [8.76, 2.49, 3.21], "O45": [7.03, 6.04, 6.59], "O46": [2.13, 6.72, 3.82], "O47": [0.91, 9.97, 7.49], "O48": [4.83, 2.74, 2.04], "O49": [7.5, 5.55, 1.09], "O50": [7.88, 6.13, 4.14], "O51": [3.53, 10.28, 5.97], "O52": [2.49, 0.38, 8.3], "O53": [5.38, 7.78, 9.98], "O54": [5.5, 0.1, 5.78], "O55": [1.67, 4.58, 1.75], "O56": [1.22, 2.21, 0.44], "O57": [6.34, -0.13, 8.14], "O58": [2.55, 7.16, 1.2], "O59": [5.06, 2.26, 8.2], "O60": [8.18, 8.28, 2.1], "O61": [4.12, 7.58, 7.42], "O62": [6.98, 1.55, 1.65], "O63": [10.22, 4.3, 7.11], "O64": [2.44, 3.2, 3.6], "O65": [2.91, 1.73, 6.24], "O66": [9.73, 9.28, 8.5], "O67": [1.78, 5.71, 10.11], "O68": [10.23, 11.03, 0.0], "O69": [3.05, 0.75, 1.72], "O70": [9.72, 6.76, 7.74], "O71": [7.91, 3.78, 5.74], "O72": [10.1, 5.19, 10.02], "O73": [3.5, 1.85, 10.62], "O74": [8.49, 0.78, 7.7], "O75": [9.36, 9.54, 5.64], "O76": [4.84, 5.41, 3.28], "O77": [4.58, 10.01, 8.48], "O78": [1.73, 8.3, 5.84], "O79": [1.09, 10.66, 4.57], "O80": [3.34, 9.27, 3.18], "O81": [6.86, 3.97, 3.11], "O82": [3.91, 4.5, 0.41], "O83": [5.89, 0.49, 10.49], "O84": [5.64, 8.46, 2.71], "O85": [1.08, 9.51, 1.84], "O86": [5.39, 2.95, 4.89], "O87": [10.1, 4.61, 4.29], "O88": [6.19, 3.38, 10.49], "O89": [7.15, 8.39, 8.21], "O90": [10.33, 7.99, -0.09], "O91": [2.65, 8.36, 9.71], "O92": [4.42, 7.64, 4.81], "O93": [6.98, 9.12, 4.89], "O94": [10.78, 1.75, 8.21], "O95": [1.06, -0.29, 10.27], "O96": [4.49, 5.06, 6.08], "O97": [8.91, 12.51, 9.95], "O98": [8.02, 9.16, -0.31], "O99": [4.52, 5.47, 9.13], "O100": [-0.42, 8.39, 3.39], "O101": [1.52, 6.6, 7.56], "O102": [5.43, 0.21, 3.24], "O103": [2.0, 4.79, 5.6], "O104": [8.94, 3.34, 11.97], "O105": [10.29, 6.02, 2.15], "O106": [8.04, 3.32, 8.59], "O107": [10.03, 7.14, 5.25], "La108": [1.25, 0.03, 1.23]}}, "gap_in_hse06_ev": 5.55, "gap_in_r2scan_ev": 4.42, "levels": [{"charges": "0/−1", "above_valence_edge_in_hse06_ev": 1.03, "below_conduction_edge_in_hse06_ev": 4.52, "above_valence_edge_in_r2scan_ev": 0.33, "notes_on_hse06": ["Here the spin changes on the atoms beside the La, and hardly on the La itself."]}], "vertical_levels": [{"from_charge": "0", "to_charge": "−1", "above_valence_edge_in_hse06_ev": 2.51, "below_conduction_edge_in_hse06_ev": 3.04}], "states_in_hse06": [{"charge": "0", "unpaired_electrons": 1, "carriers": "on or beside the defect", "lowest_of_the_charges_tried_at_fermi_levels": "below 1.03 eV", "formation_energy_in_r2scan_ev": 1.7, "bonds_of_the_added_La": "O at 2.31, O at 2.49, O at 2.51, O at 2.59, O at 2.59, O at 2.64, O at 2.66, O at 2.67 Å", "atoms_with_most_spin": [{"atom": "O69", "spin": 0.85, "from_the_added_atom_angstrom": 2.5, "bonds": "Hf at 2.19, Hf at 2.29, La at 2.51 Å"}, {"atom": "O73", "spin": 0.11, "from_the_added_atom_angstrom": 4.1, "bonds": "Hf at 2.13, Hf at 2.16, Hf at 2.33, Hf at 2.37 Å"}], "other_minima": [{"uncorrected_energy_over_this_in_hse06_ev": -0.38, "unpaired_electrons": 1, "carriers": "some trapped elsewhere in the film"}, {"uncorrected_energy_over_this_in_hse06_ev": 0.47, "unpaired_electrons": 1}], "unpaired_electrons_tried_in_either_method": [1], "starts": {"HSE06": 4, "r²SCAN": 9}, "largest_force_ev_per_angstrom": 0.014, "relaxed_positions_of_atoms_that_moved_over_0.15_angstrom": {"Hf2": [6.36, 8.36, 0.99], "Hf3": [4.84, 9.79, 4.34], "Hf7": [9.8, 0.58, 3.94], "Hf8": [9.51, 9.39, 1.32], "Hf15": [8.91, 4.46, 2.6], "Hf17": [2.84, 3.26, 1.46], "Hf19": [9.11, 1.41, 1.17], "Hf20": [5.18, 0.98, 1.13], "Hf22": [0.91, 6.5, 0.97], "Hf24": [1.29, 8.72, 4.02], "Hf29": [8.47, 8.18, 4.21], "Hf34": [1.62, 1.72, 9.78], "O36": [5.45, 10.1, 0.42], "O39": [10.85, 0.76, 2.26], "O41": [7.9, 0.79, 4.96], "O42": [8.72, 11.11, 2.11], "O43": [10.45, 1.82, 5.54], "O44": [8.94, 2.36, 3.14], "O48": [4.82, 2.9, 2.02], "O49": [7.66, 5.4, 1.11], "O55": [2.1, 5.1, 1.96], "O56": [1.26, 2.88, 0.36], "O58": [2.84, 7.53, 1.14], "O60": [8.01, 8.25, 2.22], "O62": [7.02, 1.8, 1.52], "O66": [9.81, 9.15, 8.62], "O67": [1.67, 5.89, 10.28], "O68": [10.27, 10.67, -0.06], "O69": [3.04, 0.98, 1.6], "O72": [9.97, 5.26, 9.87], "O75": [9.11, 9.35, 5.96], "O78": [1.75, 8.27, 5.99], "O79": [1.07, 10.55, 4.78], "O80": [2.98, 9.41, 3.21], "O82": [4.0, 4.65, 0.31], "O84": [5.35, 8.65, 2.67], "O85": [0.71, 8.34, 1.99], "O90": [10.03, 7.82, -0.03], "O92": [4.31, 7.77, 4.82], "O93": [6.83, 9.15, 4.86], "O95": [0.95, -0.07, 10.4], "O97": [8.96, 12.33, 9.94], "O100": [-0.77, 9.14, 3.72], "O102": [5.35, 0.37, 3.12], "O104": [9.08, 3.22, 11.91], "O105": [10.41, 5.89, 2.14], "O107": [10.16, 7.22, 5.13], "La108": [1.74, -1.11, 1.13]}}, {"charge": "−1", "unpaired_electrons": 0, "lowest_of_the_charges_tried_at_fermi_levels": "above 1.03 eV", "formation_energy_in_r2scan_ev": 2.04, "correction_included_in_hse06_ev": 0.04, "bonds_of_the_added_La": "O at 2.28, O at 2.31, O at 2.51, O at 2.59, O at 2.61, O at 2.77, O at 2.80, O at 2.90 Å", "unpaired_electrons_tried_in_either_method": [0], "starts": {"HSE06": 1, "r²SCAN": 7}, "largest_force_ev_per_angstrom": 0.015, "relaxed_positions_of_atoms_that_moved_over_0.15_angstrom": {"Hf2": [6.4, 8.31, 0.99], "Hf3": [4.89, 9.81, 4.33], "Hf7": [9.81, 0.59, 3.93], "Hf8": [9.54, 9.4, 1.31], "Hf15": [8.89, 4.5, 2.6], "Hf17": [2.82, 3.1, 1.43], "Hf19": [9.08, 1.42, 1.17], "Hf20": [5.09, 0.89, 1.22], "Hf22": [0.93, 6.51, 0.99], "Hf24": [1.32, 8.71, 3.99], "Hf29": [8.48, 8.18, 4.2], "Hf30": [6.78, 1.84, 3.56], "O36": [5.46, 10.05, 0.45], "O39": [10.84, 0.81, 2.25], "O41": [7.91, 0.8, 4.99], "O42": [8.74, 11.1, 2.14], "O43": [10.45, 1.81, 5.53], "O44": [8.93, 2.37, 3.14], "O49": [7.63, 5.42, 1.1], "O55": [2.0, 4.97, 1.89], "O56": [1.22, 2.81, 0.3], "O58": [2.84, 7.47, 1.16], "O60": [8.05, 8.25, 2.22], "O62": [7.01, 1.77, 1.54], "O66": [9.82, 9.14, 8.62], "O67": [1.65, 5.9, 10.27], "O68": [10.23, 10.71, -0.06], "O69": [3.08, 0.94, 1.6], "O72": [9.93, 5.27, 9.84], "O75": [9.12, 9.35, 5.95], "O79": [1.11, 10.57, 4.72], "O80": [3.03, 9.38, 3.21], "O82": [3.99, 4.63, 0.31], "O84": [5.41, 8.63, 2.69], "O85": [0.74, 8.38, 1.98], "O90": [10.04, 7.82, -0.03], "O92": [4.33, 7.75, 4.83], "O95": [0.94, -0.07, 10.35], "O97": [8.94, 12.35, 9.94], "O100": [-0.75, 9.14, 3.72], "O104": [9.06, 3.24, 11.91], "O107": [10.14, 7.21, 5.13], "La108": [1.8, -0.9, 1.2]}}]}